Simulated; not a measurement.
{"material": "Ag(001) on B₂O₃(01−11) (trigonal boria structure)", "family": "metal films on oxides and halides", "design": {"metal": "Ag(001)", "substrate": "B2O3(01-11)"}, "interface": "Ag(001) on B₂O₃(01−11) (trigonal boria structure)", "metal_structure": "fcc", "model": "A clean film on a clean face, at 0 K. It is strained to a common cell with at least six of its atoms to a layer, and never to a smaller one or a multiple of that, even where the two lattices match, so it usually meets the face at many different sites. The work of adhesion is the work to part them, or twice the metal's surface energy if that is less. The contact angle follows from it by the Young–Dupré equation.", "method": "r²SCAN+rVV10 with PAW at 450 eV, in the DFT code. The learned potential PET-MAD searched for the face's reconstruction and the film's placing, and DFT relaxed the lowest that it found, with the ceramic's lower half held and the film's outer layers rigid. There is no dipole correction. Each material's crystal and surface energy, and an insulator's band edges, were calculated once beforehand, and aren't among this design's timed runs.", "check_against_measurements": {"summary": "The work of adhesion was compared with published wetting, mostly read at second hand (Harding 1970, Ogino 1973, Li 1992, Gladkikh 2015, and others). Nearly all is of liquid drops, whose works were divided by 0.78, the median ratio of the liquids' measured tensions to the calculated surface energies. On 46 pairs, changes were 0.73 J/m² off, against 0.84 for predicting none, but changes of substrate alone were no better than predicting none, and Fe, Co and Ni on silica came out about 1 J/m² too low. So the least change is supported only for a change of metal. A single contact angle, fitted to all pairs, does better, at 0.60. Pairs that reacted in the laboratory were left out, though some are allowed here, such as Ti on MgO. The angle was not scored, and the height and the barrier are unchecked. Three pairs that were found later, on Y₂O₃ and BaTiO₃, were missed by 0.4 to 0.6 J/m², and leave those figures nearly as they are. Only 16 of the listed crystals were compared, so the rest are unchecked, as are films of Sb, Bi and compounds.", "properties": {"work of adhesion": {"bar": "missed, with an error in a change of 0.73 J/m² where at most 0.45 was allowed, and 73% of signs right where 80% were needed", "least_change_taken_as_resolved": "0.8 J/m²"}}, "failed": {"a work of adhesion's change between two substrates": "an error in a change of 0.68 J/m², against a bar of 0.45 and 0.60 for predicting no change"}}, "work_of_adhesion_J_per_m2": 0.33, "work_to_part_J_per_m2": 0.33, "work_to_part_before_sides_relax_J_per_m2": 0.34, "work_to_part_by_PET_MAD_J_per_m2": 0.19, "given_back_as_sides_relax_J_per_m2": {"film": 0.0, "ceramic": 0.01}, "contact_angle_degrees": 138, "metal_surface_energy_J_per_m2": 1.29, "ceramic_surface_energy_mean_of_both_faces_J_per_m2": 0.57, "first_layer_above_highest_ceramic_atom_angstrom": 2.58, "first_layer_to_nearest_ceramic_atom": {"Ag–O": {"least_angstrom": 2.62, "mean_angstrom": 3.25, "film_atoms": 14, "film_atoms_near_the_least": 3, "near_means_within_angstrom": 0.35}, "Ag–B": {"least_angstrom": 3.18, "mean_angstrom": 3.62, "film_atoms": 14, "film_atoms_near_the_least": 4, "near_means_within_angstrom": 0.35}}, "in_the_top_angstrom_of_a_cell_of_the_bare_face": "4 O and 3 B", "area_angstrom2": 117.2, "film_principal_strains": [0.0531, -0.0429], "angle_as_laid_between_film_shortest_in_plane_bond_and_face_shortest_repeat_degrees": 27.6, "k_mesh": [3, 2, 1], "electron_barrier_with_HSE06_edges_eV": 2.69, "ceramic_HSE06_gap_on_its_mesh_eV": 8.53, "barrier_range_over_the_middle_atoms_eV": 0.3, "barrier_definition": "The bulk's HSE06 conduction edge, lined up on the electrostatic potential at the slab's middle atoms, less the slab's r²SCAN+rVV10 Fermi level. The range is the span of those atoms' line-ups. That span is between single sites of a thin, relaxed slab, and isn't the mean's error. In 173 test designs the innermost atoms alone moved the mean by at most about 0.25 eV.", "bulk_HSE06_and_r2SCAN_edges_seconds_on_16_CPUs": 144, "crystals": ["B₂O₃ is indexed in P3121, with a = 4.324 Å, c = 8.221 Å, as DFT relaxed it. It started from the Crystallography Open Database's entry 1510796, which PET-MAD relaxed first."], "structure_relaxed_by_PET_MAD": {"cell_angstrom": [[2.162, 9.034, 0.0], [-12.971, 0.0, 0.0], [0.0, 0.0, 29.024]], "elements": ["O", "O", "O", "B", "B", "B", "O", "O", "O", "O", "O", "O", "B", "B", "B", "O", "O", "O", "B", "B", "B", "O", "O", "O", "B", "B", "B", "O", "O", "O", "B", "B", "B", "O", "O", "O", "O", "O", "O", "B", "B", "B", "O", "O", "O", "O", "O", "O", "B", "B", "B", "O", "O", "O", "O", "O", "O", "B", "B", "B", "O", "O", "O", "B", "B", "B", "O", "O", "O", "B", "B", "B", "O", "O", "O", "B", "B", "B", "O", "O", "O", "O", "O", "O", "B", "B", "B", "O", "O", "O", "O", "O", "O", "B", "B", "B", "O", "O", "O", "O", "O", "O", "B", "B", "B", "O", "O", "O", "B", "B", "B", "O", "O", "O", "B", "B", "B", "O", "O", "O", "B", "B", "B", "O", "O", "O", "O", "O", "O", "B", "B", "B", "O", "O", "O", "Ag", "Ag", "Ag", "Ag", "Ag", "Ag", "Ag", "Ag", "Ag", "Ag", "Ag", "Ag", "Ag", "Ag", "Ag", "Ag", "Ag", "Ag", "Ag", "Ag", "Ag", "Ag", "Ag", "Ag", "Ag", "Ag", "Ag", "Ag", "Ag", "Ag", "Ag", "Ag", "Ag", "Ag", "Ag", "Ag", "Ag", "Ag", "Ag", "Ag", "Ag", "Ag", "Ag", "Ag", "Ag", "Ag", "Ag", "Ag", "Ag", "Ag", "Ag", "Ag", "Ag", "Ag", "Ag", "Ag"], "positions_angstrom": [[-6.876, 1.654, 5.5], [-2.552, 1.654, 5.5], [-11.2, 1.654, 5.5], [-6.295, 0.506, 5.929], [-1.971, 0.506, 5.929], [-10.619, 0.506, 5.929], [-9.105, 8.329, 5.776], [-4.781, 8.329, 5.776], [-0.458, 8.329, 5.776], [-8.33, 3.383, 6.043], [-4.006, 3.383, 6.043], [0.318, 3.383, 6.043], [-7.436, 2.461, 6.46], [-3.112, 2.461, 6.46], [-11.76, 2.461, 6.46], [-5.858, 4.724, 6.381], [-1.534, 4.724, 6.381], [-10.182, 4.724, 6.381], [-8.817, 4.572, 6.436], [-4.493, 4.572, 6.436], [-0.169, 4.572, 6.436], [-5.186, 0.568, 6.755], [-0.862, 0.568, 6.755], [-9.51, 0.568, 6.755], [-6.646, 5.764, 6.763], [-2.322, 5.764, 6.763], [-10.969, 5.764, 6.763], [-8.018, 5.652, 6.752], [-3.695, 5.652, 6.752], [0.629, 5.652, 6.752], [-9.37, 7.736, 6.985], [-5.046, 7.736, 6.985], [-0.722, 7.736, 6.985], [-6.144, 6.954, 7.182], [-1.82, 6.954, 7.182], [-10.468, 6.954, 7.182], [-7.13, 2.213, 7.79], [-2.806, 2.213, 7.79], [-11.453, 2.213, 7.79], [-5.494, 0.044, 7.98], [-1.17, 0.044, 7.98], [-9.818, 0.044, 7.98], [-8.699, 8.184, 8.108], [-4.375, 8.184, 8.108], [-0.051, 8.184, 8.108], [-8.79, 3.432, 8.932], [-4.467, 3.432, 8.932], [-0.143, 3.432, 8.932], [-7.719, 2.578, 8.971], [-3.395, 2.578, 8.971], [-12.043, 2.578, 8.971], [-4.79, 0.453, 9.068], [-0.466, 0.453, 9.068], [-9.113, 0.453, 9.068], [-6.159, 4.891, 9.532], [-1.835, 4.891, 9.532], [-10.483, 4.891, 9.532], [-9.447, 4.095, 9.93], [-5.123, 4.095, 9.93], [-0.8, 4.095, 9.93], [-8.012, 6.233, 9.938], [-3.688, 6.233, 9.938], [0.635, 6.233, 9.938], [-6.65, 6.078, 9.995], [-2.326, 6.078, 9.995], [-10.973, 6.078, 9.995], [-7.139, 2.162, 10.154], [-2.815, 2.162, 10.154], [-11.463, 2.162, 10.154], [-8.811, 7.3, 10.25], [-4.487, 7.3, 10.252], [-0.163, 7.299, 10.253], [-10.174, 7.142, 10.333], [-5.85, 7.14, 10.338], [-1.526, 7.139, 10.34], [-5.087, 0.189, 10.382], [-0.764, 0.189, 10.382], [-9.412, 0.189, 10.381], [-8.306, 8.457, 10.792], [-3.98, 8.456, 10.793], [0.343, 8.457, 10.792], [-9.107, 3.885, 11.248], [-4.782, 3.882, 11.246], [-0.467, 3.886, 11.251], [-7.691, 1.704, 11.323], [-3.368, 1.709, 11.323], [-12.014, 1.707, 11.325], [-8.746, 0.841, 11.389], [-4.419, 0.842, 11.389], [-0.096, 0.841, 11.39], [-6.518, 5.19, 12.232], [-2.205, 5.19, 12.251], [-10.844, 5.199, 12.225], [-5.479, 4.286, 12.322], [-1.164, 4.288, 12.33], [-9.806, 4.295, 12.32], [-7.104, 2.067, 12.528], [-2.779, 2.082, 12.524], [-11.431, 2.075, 12.532], [-8.286, 6.399, 13.189], [-3.968, 6.393, 13.229], [0.358, 6.409, 13.182], [-7.188, 5.616, 13.351], [-2.871, 5.609, 13.375], [-11.512, 5.633, 13.343], [-10.156, 7.701, 13.613], [-5.834, 7.698, 13.655], [-1.51, 7.7, 13.64], [-8.782, 7.583, 13.62], [-4.462, 7.583, 13.647], [-0.137, 7.595, 13.612], [-9.496, 3.755, 13.55], [-5.162, 3.743, 13.549], [-0.842, 3.744, 13.557], [-6.636, 8.771, 13.955], [-2.313, 8.774, 13.939], [2.016, 8.774, 13.922], [-7.997, 8.616, 14.033], [-3.674, 8.622, 14.037], [0.654, 8.635, 13.995], [-7.412, 1.837, 13.842], [-3.083, 1.831, 13.833], [-11.737, 1.84, 13.844], [-8.318, 0.948, 14.322], [-3.992, 0.946, 14.298], [-12.621, 0.934, 14.325], [-6.919, 4.994, 14.559], [-2.602, 4.978, 14.582], [-11.246, 5.02, 14.557], [-6.256, 3.794, 14.375], [-1.928, 3.782, 14.393], [-10.588, 3.82, 14.376], [-6.836, 2.642, 14.817], [-2.495, 2.617, 14.824], [-11.167, 2.662, 14.817], [-17.002, 9.259, 17.361], [-19.482, 10.542, 17.33], [-8.995, 11.844, 17.368], [-10.536, 9.279, 17.357], [-12.997, 10.593, 17.34], [-15.48, 11.878, 17.396], [-17.958, 13.18, 17.4], [-20.419, 14.466, 17.409], [-11.428, 13.203, 17.423], [-13.926, 14.467, 17.337], [-16.404, 15.749, 17.379], [-21.04, 7.988, 17.376], [-9.907, 15.755, 17.372], [-14.529, 7.994, 17.386], [-16.552, 7.342, 19.398], [-19.022, 8.653, 19.398], [-21.493, 9.936, 19.395], [-10.069, 7.368, 19.41], [-12.534, 8.668, 19.39], [-15.006, 9.939, 19.397], [-17.485, 11.213, 19.383], [-19.956, 12.484, 19.38], [-10.995, 11.216, 19.394], [-13.46, 12.521, 19.389], [-15.93, 13.81, 19.4], [-18.407, 15.099, 19.415], [-9.438, 13.796, 19.407], [-11.914, 15.108, 19.418], [-17.015, 9.289, 21.486], [-19.485, 10.579, 21.486], [-8.985, 11.87, 21.486], [-10.529, 9.289, 21.486], [-13.0, 10.579, 21.486], [-15.47, 11.87, 21.486], [-17.941, 13.16, 21.486], [-20.412, 14.451, 21.486], [-11.455, 13.16, 21.486], [-13.926, 14.451, 21.486], [-16.397, 15.742, 21.486], [-21.03, 7.998, 21.486], [-9.911, 15.742, 21.486], [-14.544, 7.998, 21.486], [-16.551, 7.353, 23.524], [-19.022, 8.643, 23.524], [-21.493, 9.934, 23.524], [-10.066, 7.353, 23.524], [-12.536, 8.643, 23.524], [-15.007, 9.934, 23.524], [-17.478, 11.224, 23.524], [-19.949, 12.515, 23.524], [-10.992, 11.224, 23.524], [-13.463, 12.515, 23.524], [-15.934, 13.806, 23.524], [-18.404, 15.096, 23.524], [-9.448, 13.806, 23.524], [-11.919, 15.096, 23.524]]}, "structure_relaxed_by_DFT": {"cell_angstrom": [[2.162, 9.034, 0.0], [-12.971, 0.0, 0.0], [0.0, 0.0, 29.024]], "elements": ["O", "O", "O", "B", "B", "B", "O", "O", "O", "O", "O", "O", "B", "B", "B", "O", "O", "O", "B", "B", "B", "O", "O", "O", "B", "B", "B", "O", "O", "O", "B", "B", "B", "O", "O", "O", "O", "O", "O", "B", "B", "B", "O", "O", "O", "O", "O", "O", "B", "B", "B", "O", "O", "O", "O", "O", "O", "B", "B", "B", "O", "O", "O", "B", "B", "B", "O", "O", "O", "B", "B", "B", "O", "O", "O", "B", "B", "B", "O", "O", "O", "O", "O", "O", "B", "B", "B", "O", "O", "O", "O", "O", "O", "B", "B", "B", "O", "O", "O", "O", "O", "O", "B", "B", "B", "O", "O", "O", "B", "B", "B", "O", "O", "O", "B", "B", "B", "O", "O", "O", "B", "B", "B", "O", "O", "O", "O", "O", "O", "B", "B", "B", "O", "O", "O", "Ag", "Ag", "Ag", "Ag", "Ag", "Ag", "Ag", "Ag", "Ag", "Ag", "Ag", "Ag", "Ag", "Ag", "Ag", "Ag", "Ag", "Ag", "Ag", "Ag", "Ag", "Ag", "Ag", "Ag", "Ag", "Ag", "Ag", "Ag", "Ag", "Ag", "Ag", "Ag", "Ag", "Ag", "Ag", "Ag", "Ag", "Ag", "Ag", "Ag", "Ag", "Ag", "Ag", "Ag", "Ag", "Ag", "Ag", "Ag", "Ag", "Ag", "Ag", "Ag", "Ag", "Ag", "Ag", "Ag"], "positions_angstrom": [[-6.876, 1.654, 5.5], [-2.552, 1.654, 5.5], [-11.2, 1.654, 5.5], [-6.295, 0.506, 5.929], [-1.971, 0.506, 5.929], [-10.619, 0.506, 5.929], [-9.105, 8.329, 5.776], [-4.781, 8.329, 5.776], [-0.458, 8.329, 5.776], [-8.33, 3.383, 6.043], [-4.006, 3.383, 6.043], [0.318, 3.383, 6.043], [-7.436, 2.461, 6.46], [-3.112, 2.461, 6.46], [-11.76, 2.461, 6.46], [-5.858, 4.724, 6.381], [-1.534, 4.724, 6.381], [-10.182, 4.724, 6.381], [-8.817, 4.572, 6.436], [-4.493, 4.572, 6.436], [-0.169, 4.572, 6.436], [-5.186, 0.568, 6.755], [-0.862, 0.568, 6.755], [-9.51, 0.568, 6.755], [-6.646, 5.764, 6.763], [-2.322, 5.764, 6.763], [-10.969, 5.764, 6.763], [-8.018, 5.652, 6.752], [-3.695, 5.652, 6.752], [0.629, 5.652, 6.752], [-9.37, 7.736, 6.985], [-5.046, 7.736, 6.985], [-0.722, 7.736, 6.985], [-6.144, 6.954, 7.182], [-1.82, 6.954, 7.182], [-10.468, 6.954, 7.182], [-7.13, 2.213, 7.79], [-2.806, 2.213, 7.79], [-11.453, 2.213, 7.79], [-5.494, 0.044, 7.98], [-1.17, 0.044, 7.98], [-9.818, 0.044, 7.98], [-8.699, 8.184, 8.108], [-4.375, 8.184, 8.108], [-0.051, 8.184, 8.108], [-8.79, 3.432, 8.932], [-4.467, 3.432, 8.932], [-0.143, 3.432, 8.932], [-7.719, 2.578, 8.971], [-3.395, 2.578, 8.971], [-12.043, 2.578, 8.971], [-4.79, 0.453, 9.068], [-0.466, 0.453, 9.068], [-9.113, 0.453, 9.068], [-6.159, 4.891, 9.532], [-1.835, 4.891, 9.532], [-10.483, 4.891, 9.532], [-9.447, 4.095, 9.93], [-5.123, 4.095, 9.93], [-0.8, 4.095, 9.93], [-8.012, 6.233, 9.938], [-3.688, 6.233, 9.938], [0.635, 6.233, 9.938], [-6.65, 6.078, 9.995], [-2.326, 6.078, 9.995], [-10.973, 6.078, 9.995], [-7.139, 2.162, 10.154], [-2.815, 2.162, 10.154], [-11.463, 2.162, 10.154], [-8.81, 7.298, 10.268], [-4.486, 7.298, 10.269], [-0.162, 7.297, 10.272], [-10.175, 7.148, 10.316], [-5.851, 7.148, 10.318], [-1.527, 7.146, 10.323], [-5.092, 0.201, 10.392], [-0.768, 0.2, 10.392], [-9.416, 0.2, 10.392], [-8.307, 8.46, 10.788], [-3.982, 8.46, 10.789], [0.341, 8.46, 10.788], [-9.105, 3.881, 11.238], [-4.781, 3.88, 11.238], [-0.464, 3.88, 11.242], [-7.696, 1.728, 11.336], [-3.372, 1.731, 11.336], [-12.02, 1.73, 11.337], [-8.754, 0.861, 11.386], [-4.43, 0.863, 11.386], [-0.105, 0.861, 11.386], [-6.503, 5.208, 12.214], [-2.189, 5.199, 12.232], [-10.83, 5.211, 12.206], [-5.469, 4.302, 12.33], [-1.151, 4.296, 12.338], [-9.795, 4.307, 12.328], [-7.101, 2.097, 12.514], [-2.776, 2.105, 12.513], [-11.429, 2.104, 12.517], [-8.284, 6.414, 13.164], [-3.963, 6.404, 13.201], [0.361, 6.421, 13.15], [-7.181, 5.637, 13.343], [-2.86, 5.626, 13.365], [-11.507, 5.647, 13.332], [-10.165, 7.707, 13.603], [-5.842, 7.702, 13.628], [-1.519, 7.705, 13.617], [-8.792, 7.593, 13.606], [-4.469, 7.589, 13.625], [-0.145, 7.599, 13.598], [-9.478, 3.775, 13.55], [-5.148, 3.765, 13.549], [-0.824, 3.76, 13.556], [-6.641, 8.784, 13.934], [-2.319, 8.786, 13.926], [2.008, 8.788, 13.917], [-8.006, 8.638, 13.988], [-3.684, 8.64, 13.986], [0.643, 8.648, 13.965], [-7.407, 1.857, 13.841], [-3.08, 1.852, 13.837], [-11.735, 1.862, 13.843], [-8.319, 0.96, 14.278], [-3.998, 0.96, 14.264], [-12.634, 0.956, 14.281], [-6.917, 5.017, 14.538], [-2.59, 5.002, 14.561], [-11.245, 5.036, 14.532], [-6.242, 3.819, 14.391], [-1.91, 3.806, 14.41], [-10.573, 3.838, 14.389], [-6.831, 2.659, 14.797], [-2.496, 2.637, 14.806], [-11.161, 2.674, 14.798], [-17.013, 9.252, 17.374], [-19.49, 10.547, 17.378], [-8.993, 11.851, 17.413], [-10.541, 9.253, 17.379], [-13.001, 10.572, 17.372], [-15.482, 11.878, 17.403], [-17.956, 13.176, 17.421], [-20.413, 14.467, 17.386], [-11.444, 13.188, 17.416], [-13.929, 14.471, 17.348], [-16.399, 15.752, 17.366], [-21.039, 7.984, 17.375], [-9.915, 15.747, 17.366], [-14.538, 7.992, 17.376], [-16.553, 7.343, 19.382], [-19.024, 8.639, 19.381], [-21.499, 9.92, 19.385], [-10.072, 7.35, 19.39], [-12.542, 8.646, 19.377], [-15.01, 9.931, 19.377], [-17.484, 11.209, 19.378], [-19.955, 12.503, 19.37], [-11.001, 11.212, 19.377], [-13.463, 12.52, 19.372], [-15.93, 13.813, 19.375], [-18.405, 15.103, 19.397], [-9.443, 13.808, 19.388], [-11.92, 15.101, 19.391], [-17.017, 9.285, 21.418], [-19.488, 10.576, 21.418], [-8.987, 11.866, 21.418], [-10.531, 9.285, 21.418], [-13.002, 10.576, 21.418], [-15.472, 11.866, 21.418], [-17.943, 13.157, 21.418], [-20.414, 14.447, 21.418], [-11.458, 13.157, 21.418], [-13.928, 14.447, 21.418], [-16.399, 15.738, 21.418], [-21.032, 7.994, 21.418], [-9.913, 15.738, 21.418], [-14.546, 7.994, 21.418], [-16.553, 7.349, 23.456], [-19.024, 8.64, 23.456], [-21.495, 9.93, 23.456], [-10.068, 7.349, 23.456], [-12.538, 8.64, 23.456], [-15.009, 9.93, 23.456], [-17.48, 11.221, 23.456], [-19.951, 12.511, 23.456], [-10.994, 11.221, 23.456], [-13.465, 12.511, 23.456], [-15.936, 13.802, 23.456], [-18.406, 15.092, 23.456], [-9.45, 13.802, 23.456], [-11.921, 15.092, 23.456]]}, "run_times": ["search of a film's placings with PET-MAD (191 atoms): 83 s on 16 vCPUs (AMD EPYC).", "r²SCAN+rVV10 relaxation of a slab, 5 runs (56 to 191 atoms): 70 to 748 s each on 16 vCPUs (AMD EPYC, Intel Xeon).", "r²SCAN+rVV10 levels of a slab (191 atoms): 119 s on 16 vCPUs (Intel Xeon)."]}